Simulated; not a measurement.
{"formula": "Li2SeO4·H2O", "space_group": "P2_1", "property": "band gap", "method": {"name": "HSE06, without phonons or spin–orbit coupling, but for the values that name the coupling", "program": "dft"}, "notes": ["HSE06's band edges were sought on its k-mesh, at points where the ground state's bands lie at or near their edges, and where its own levels pointed to a narrower gap. So a place that symmetry doesn't fix is usually taken from those bands, and is only rough.", "Coordinates of k are in the reciprocal axes of the conventional cell."], "structure": {"cell": {"a": 5.568, "b": 4.955, "c": 8.501, "beta": 107.4}, "sites": [["Li", "2a", 0.058, 0, 0.3989], ["Li", "2a", 0.1823, 0.4905, 0.0023], ["H", "2a", 0.4462, 0.0901, 0.3113], ["H", "2a", 0.4775, 0.1834, 0.4863], ["Se", "2a", 0.2175, 0.9916, 0.7931], ["O", "2a", 0.0564, 0.8702, 0.6121], ["O", "2a", 0.1089, 0.8613, 0.9366], ["O", "2a", 0.1736, 0.3209, 0.7909], ["O", "2a", 0.4163, 1.0303, 0.4127], ["O", "2a", 0.4862, 0.4131, 0.1726]], "relaxed_in": "r²SCAN", "starting_structure": "a calculated one from the Materials Project"}, "values": {"band_gap_eV": 6.4, "gap_type": "indirect, but nearly direct", "valence_top_at": "near k = (0, 0.38, 0)", "conduction_bottom_at": "Γ", "least_direct_gap_eV": 6.41, "least_direct_gap_at": "Γ", "band_gap_with_spin_orbit_eV": 6.4}, "ground_state": {"method": "r²SCAN", "program": "dft", "energy_above_hull_meV_per_atom": 6, "band_gap_eV": 5.06, "magnetic_order": "none"}, "notes_on_the_results": {"notes": ["Spin–orbit coupling doesn't change the gap in r²SCAN on this structure, and so is taken not to change HSE06's."], "on_the_method": {"known_error": "In our tests on 19 crystals other than halides to which it gave over 6 eV, HSE06 missed the measured gap, mostly an edge of absorption, by 0.65 eV on average, and was usually too narrow."}}, "run_times": {"this_property": ["HSE06 single point with band energies (20 atoms, 24 k-points, bands at 5 k-points): 28 s on 16 vCPUs (AMD EPYC).", "r²SCAN+SOC single point with band energies (20 atoms, 36 k-points, with a search for the band edges over many further k-points): 47 s on 16 vCPUs (AMD EPYC).", "Together these used 20 vCPU-minutes.", "Of these, the runs added for a study of the band edges with spin–orbit coupling (methods run: r²SCAN+SOC) used 13 vCPU-minutes.", "A calculation may also rest on runs that weren't added for it."]}}